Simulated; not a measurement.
{"formula": "C6H4CuN5", "space_group": "P-1", "property": "lattice thermal conductivity", "of": {"temperature_K": 600}, "method": {"name": "the phonons' Boltzmann equation with three-phonon, four-phonon and isotope scattering, and wave-like tunnelling between branches, on forces from r²SCAN+rVV10", "program": "The DFT code, phono3py 4.13 and FourPhonon 1.3, with our own scripts for the force constants", "known_error": "In our tests near 300 K, some in PBEsol, crystals that were too anharmonic for this method or had imaginary modes came out at 0.3 to 4 times the measured value."}, "notes": ["Wavevectors q are in the reciprocal axes of the conventional cell.", "The remaining notes are on the crystal's structure and ground state.", "The gap in r²SCAN+rVV10 is typically 20 to 30% too narrow, by our tests."], "caution": "Some of these results are doubtful; see the notes after them.", "values": {"conductivity_W_per_m_K": null}, "structure": {"cell": {"a": 5.751, "b": 7.613, "c": 7.973, "alpha": 69.9, "beta": 76.37, "gamma": 84.86}, "sites": [["Cu", "2i", 0.2261, 0.3663, 0.1181], ["C", "2i", 0.0476, 0.0711, 0.6925], ["C", "2i", 0.1393, 0.6389, 0.5525], ["C", "2i", 0.1613, 0.9103, 0.806], ["C", "2i", 0.1756, 0.1623, 0.515], ["C", "2i", 0.1838, 0.8676, 0.2534], ["C", "2i", 0.2767, 0.7186, 0.3782], ["N", "2i", 0.0575, 0.7464, 0.9158], ["N", "2i", 0.0844, 0.302, 0.3933], ["N", "2i", 0.2382, 0.6358, 0.9742], ["N", "2i", 0.3962, 0.9031, 0.796], ["N", "2i", 0.4408, 0.7314, 0.9016], ["H", "2i", 0.2063, 0.5242, 0.6554], ["H", "2i", 0.2895, 0.9358, 0.1178], ["H", "2i", 0.3541, 0.1151, 0.4669], ["H", "2i", 0.4556, 0.6665, 0.3396]], "relaxed_in": "r²SCAN+rVV10", "starting_structure": "a measured one from the Crystallography Open Database"}, "ground_state": {"method": "r²SCAN+rVV10", "program": "dft", "energy_above_hull_meV_per_atom": 272, "magnetic_order": "none"}, "notes_on_the_results": {"notes": ["The conductivity isn't settled, since the calculation gives its phonons a mean width of 15.0% of their frequencies, counting none as over 100%, which is too wide for the method, whose limit is 8%. That width may be the method's error, since the crystal has stiff bonds, with phonons up to 3211 cm⁻¹, and where such bonds swing, as in a molecular ion, this method can overstate four-phonon scattering. Without four-phonon scattering, whose calculated rates are unsure once they are so high, the mean width would be 3.0%. The fitted force constants give no imaginary phonon.", "Much of the heat would pass by tunnelling between modes, which this method overestimates in a crystal of weakly bound layers, chains or molecules. The solution itself came to 1.47 W/(m K), as a mean over directions. That and the figures below may be far off, and count as no values. In our tests, crystals that were too anharmonic mostly came out at 0.4 to 0.9 times their measured conductivities, but CuI at 4 times. The force constants were fitted to the forces in 142 randomly displaced supercells, with Born charges found by perturbation theory with r²SCAN.", "By direction, the solution came to 1.83 W/(m K) along a, 0.86 along b and 1.06 along c, and its principal values are 0.37, 1.83 and 2.20. The lowest lies 32° from b. The lowest isn't settled, since much of it is tunnelling between modes, which this method overestimates across weakly bound layers or chains.", "The heat capacity is 2.77 MJ/(m³ K). In displacements as large as classical thermal motion's, the cubic forces are 16% of the harmonic ones. The strongest bonds set that figure, which says little of a loosely held atom. Over all the modes, most of which carry little heat, the phonons' widths are on average 15.0% of their frequencies, and would be 3.0% without four-phonon scattering. Four-phonon collisions make 41% of the scattering of those that carry the heat.", "Half of the heat is carried by phonons below 46 cm⁻¹, and nine tenths below 105, in a spectrum that reaches 3211 and whose widest gap runs from 1617 to 3138. Half is carried by free paths of over 5.2 nm, in modes that hold 0.55% of the heat capacity. Half is carried by phonons that are faster than 2.3 km/s, and half by those that live longer than 2.2 ps. These medians follow whichever modes still carry the heat, so more scattering can raise them.", "By frequency, in steps of 20 cm⁻¹ from zero, the shares of the heat are 8, 28, 37, 10, 6, 2, 2, 2 and 1%, with 4% above 180. By branch, counted from the lowest at each wavevector, the first 6 carry 18, 32, 30, 6, 2 and 1%, and the other 90 together 10%.", "These are the 8 modes with the largest shares of the heat on this mesh of 175 wavevectors, each with its number of equivalent wavevectors, its frequency, speed and lifetime, and their joint share: branch 2 at q = (0, 1/5, 0), ×2, 27 cm⁻¹, 3.0 km/s, 7.0 ps, 4.9%; branch 3 at q = (0, 0, 1/5), ×2, 46 cm⁻¹, 4.1 km/s, 3.1 ps, 3.9%; branch 2 at q = (0, 1/5, 1/5), ×2, 18 cm⁻¹, 2.3 km/s, 8.4 ps, 3.4%; branch 3 at q = (1/7, 0, 1/5), ×2, 53 cm⁻¹, 4.0 km/s, 2.3 ps, 2.7%; branch 3 at q = (1/7, 0, 0), ×2, 47 cm⁻¹, 4.5 km/s, 1.9 ps, 2.7%; branch 2 at q = (0, 0, 1/5), ×2, 22 cm⁻¹, 2.7 km/s, 4.8 ps, 2.7%; branch 3 at q = (0, 1/5, 0), ×2, 40 cm⁻¹, 3.4 km/s, 2.9 ps, 2.6%; branch 3 at q = (0, 1/5, 1/5), ×2, 32 cm⁻¹, 2.8 km/s, 4.3 ps, 2.6%. The modes nearest Γ also stand for the longer waves that the mesh misses, so their shares, and those of the lowest frequencies, depend on the mesh. The four-phonon rates are sampled at random, so the lifetime and share of a mode that is scattered mostly that way can be far off.", "It would be 27% higher without four-phonon scattering, the same with one isotope of each element, and the same by relaxation times, which treat every collision as resisting the flow. Tunnelling between modes gives 76% of it, or 1.1 W/(m K), which is left out of the shares of the heat above. Our own correction for the longest sound waves, which phono3py's mesh samples poorly, gives 5% of the conductivity. In grains of 100 nm, whose walls scatter every phonon, it is 1.44 W/(m K), or 98% as much. That includes 1.1 W/(m K) of tunnelling, which was calculated again with the walls' scattering added to the modes' widths. Of the heat in those grains, tunnelling aside, half is carried below 46 cm⁻¹ and nine tenths below 115, and the lowest three branches carry 79%. Tunnelling isn't calculated again for the mean values without four-phonon scattering and with one isotope of each element, but is held at 1.1 W/(m K).", "By the fitted force constants, the lowest optical mode at Γ is 69 cm⁻¹, with 58% of its kinetic energy on Cu, 20% on C and 20% on N; and the lowest mode of the waves that double the cell, at q = (0, 1/2, 1/2), is 25 cm⁻¹, with 34% of its kinetic energy on N, 34% on Cu and 31% on C. Under 40 cm⁻¹ the fit can be off by tens of cm⁻¹, and can hide a weak instability. A mode can be low because its atoms are heavy, so these shares needn't show which atom is held most loosely.", "At 600 K its phonons are strongly damped. Heat then also shifts their frequencies, which is left out, and can change the value by a third or more. The widths and the four-phonon share may be too high, and the conductivity too low, since the crystal has stiff bonds, with phonons up to 3211 cm⁻¹, and where such bonds swing, as in a molecular ion, this method can overstate four-phonon scattering. Hydrogen's zero-point motion is large, and its effect on the force constants is left out. In our test, r²SCAN gave LiH 1.5 times its measured conductivity, and NaH 3 times a pressed pellet's.", "In its harmonic spectrum, by frozen waves, a mode at Γ or on the zone's boundary is too soft, beside the calculation's noise, to be sure of its frequency or that it's real.", "The remaining notes are on the crystal's structure and ground state.", "Its volume ends 6% smaller than in the measured structure from which it began. The calculation leaves out thermal and zero-point expansion."]}, "run_times": {"this_property": ["Drawing of randomly displaced supercells: 8 s on 4 vCPUs (Intel Xeon).", "r²SCAN+rVV10 single point, 146 runs: from 4 s (96 atoms, 6 k-points) to 46 s (160 atoms, 6 k-points) on 16 vCPUs, summing to 49 min.", "r²SCAN DFPT permittivity and Born charges with their ground state (32 atoms, 48 k-points, further k-points of its own for the field's response): 36 s on 16 vCPUs (Intel Xeon).", "phono3py and FourPhonon, phonon Boltzmann transport with three-phonon scattering and randomly sampled four-phonon processes, after a fit of force constants to given forces (32 atoms, 175 three-phonon q-points): 26 min on 32 vCPUs (AMD EPYC).", "Together these used 27 vCPU-hours."]}}